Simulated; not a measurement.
{"formula": "Bi4MgO9", "space_group": "P2/c", "property": "electronic permittivity and Born charges", "method": {"name": "HSE06 perturbation theory, with the ions held, on the structure from r²SCAN", "program": "dft", "known_error": "In our tests of HSE06 on 19 crystals without moments, the electronic permittivity was typically 2% from the measured one, and at worst 35% too low."}, "notes": ["The indices and the reflectance, at normal incidence, hold well below the gap and above the vibrations, and the polarisability is by Clausius and Mossotti's relation. A single permittivity is a mean over directions, and the single index and the reflectance follow from the mean electronic permittivity. The principal indices are listed lowest first, and the birefringence is their spread.", "Tensors have x along a and y in the plane of a and b, and a Born tensor is that of the atom at its site's listed position, with a row for each direction of the field. An element's sites are numbered in the structure's order.", "The structure's stability wasn't tested in HSE06.", "The values leave out spin–orbit coupling.", "The remaining notes are on the crystal's structure and ground state.", "The gap in r²SCAN is typically 20 to 30% too narrow, by our tests."], "structure": {"cell": {"a": 8.258, "b": 5.659, "c": 11.153, "beta": 130.19}, "sites": [["Bi", "4g", 0.2007, 0.1928, 0.0534], ["Bi", "4g", 0.3741, 0.2682, 0.8515], ["Mg", "2e", 0, 0.2687, 0.25], ["O", "2f", 0.5, 0.0618, 0.25], ["O", "4g", 0.1282, 0.1391, 0.6141], ["O", "4g", 0.1875, 0.3842, 0.2022], ["O", "4g", 0.2405, 0.0095, 0.4132], ["O", "4g", 0.2566, 0.4631, 0.9566]], "relaxed_in": "r²SCAN", "starting_structure": "a calculated one from the Materials Project"}, "values": {"electronic_permittivity": 5.24, "refractive_index": 2.29, "principal_refractive_indices": [2.219, 2.256, 2.389], "birefringence": 0.17, "reflectance_below_the_gap": 0.154, "electronic_polarisability_Å3_per_formula_unit": 27.8, "electronic_permittivity_tensor": [[5.14, 0, -0.35], [0, 5.09, 0], [-0.35, 0, 5.49]], "born_charges_e": [{"site": "Bi1", "mean": 5.03, "tensor": [[5.5, 0.61, -0.08], [0.25, 4.5, -0.01], [0.26, -0.3, 5.09]]}, {"site": "Bi2", "mean": 4.39, "tensor": [[3.66, 0.1, -0.23], [-0.27, 4.78, 0.18], [-0.58, -0.04, 4.74]]}, {"site": "Mg", "mean": 2.42, "tensor": [[2.5, 0, 0.19], [0, 2.45, 0], [0.05, 0, 2.3]]}, {"site": "O1", "mean": -2.5, "tensor": [[-2.41, 0, -0.44], [0, -2.13, 0], [-0.73, 0, -2.97]]}, {"site": "O2", "mean": -2.64, "tensor": [[-2.27, 0.57, -0.66], [0.63, -2.25, -0.56], [-0.85, -0.4, -3.4]]}, {"site": "O3", "mean": -2.26, "tensor": [[-1.83, 0.19, 0.39], [0.19, -2.81, -1.02], [0.25, -0.77, -2.15]]}, {"site": "O4", "mean": -2.19, "tensor": [[-2.42, 0.25, 0.24], [0.53, -2.18, -0.21], [0.41, -0.38, -1.97]]}, {"site": "O5", "mean": -2.29, "tensor": [[-2.68, -0.29, 0.47], [-0.07, -2.2, -0.09], [0.84, -0.13, -1.98]]}]}, "ground_state": {"method": "r²SCAN", "program": "dft", "energy_above_hull_meV_per_atom": 68, "magnetic_order": "none"}, "run_times": {"this_property": ["HSE06 single point (28 atoms, 12 k-points): 23 s on 16 vCPUs (AMD EPYC).", "HSE06 DFPT permittivity and Born charges with their ground state (28 atoms, 12 k-points, further k-points of its own for the field's response): 3.6 min on 16 vCPUs (Intel Xeon).", "Together these used 64 vCPU-minutes."]}}